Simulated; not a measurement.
{"material": "amorphous SiO₂/largely crystalline HfO₂ with an oxide layer of 50% Pa and 50% Ta, at 3.6×10¹⁴ cations/cm²", "family": "thinner and thicker dipole layers between amorphous silica and largely crystalline hafnia", "design": {"dopant": "Ta", "codopant": "Pa", "share": 50, "cations": 4}, "added_cations_1e14_per_cm2": {"Pa": 1.81, "Ta": 1.81}, "method": "Learned potentials made this structure. NEP89 quenched the two films, and PET-MAD relaxed them, and then, with every mass set to 25 u, melted the middle of the stack at 5000 K, held it at 3200 K for 4.5 ps, cooled it to 1400 K in 9 ps and then to 100 K, and relaxed it. r²SCAN at 500 eV (PAW, Γ point, dipole correction) then relaxed it for up to 12 steps, towards 0.12 eV/Å. Atoms tagged 0 stayed where the potentials put them, and those tagged 2 moved as one body. The undoped stacks' and crystalline oxides' values were calculated beforehand in the DFT code, with the same PAW files. A threshold shift is the vacuum step of a blank, which is the same stack with a layer of HfO₂, less this stack's. The blank's layer has as many cations as this one. What HSE06 adds to the blank is taken from a blank with eight. No cell was tested for whether bonds still join the silica to the hafnia.", "check_against_measurements": "At this dose the method failed its check. With La, Al and Y, mean shifts from the blank were 0.165 V off, where predicting no shift gives 0.166, though the three came out in the measured order. From the stack with no layer, which wasn't the check's zero, they were 0.05 V off. The measured values were interpolated or scaled from other doses, and the other elements and quantities are unchecked at this one. No measured shift was compared for Pa. Measured with Ta alone, in other stacks: about +0.1 V from a cap of unknown dose (Sato et al., VLSI Symposium 2008).", "limits": "There is no silicon channel, gate metal or fixed charge, and the layer was put at the interface by hand. The potentials have no explicit long-range electrostatics. PET-MAD's energies favour large dipoles more than r²SCAN's do, so it probably exaggerates differences between layers. The slab's free faces can set its gap. The melt's height is fixed by an assumed volume for each oxide, which the added thickness mostly repeats.", "note": "This is one small glass. Its step scatters from glass to glass by 0.6 to 1.2 V, depending on the layer, so only the mean of many is a prediction. A state's shares are as the DFT code divides it among the atoms, and another division would give other shares.", "zero_of_the_shifts": "The blank only adds HfO₂ to HfO₂, which should shift nothing, yet its vacuum step lies 0.21 ± 0.05 V from that of the stack with no layer, for an unknown cause. So the zero of these shifts is unsure by about that much, and those from the blank were mostly more negative than the measured ones.", "threshold_shift_of_all_cells_V": {"mean": -0.216, "standard_error": 0.064, "cells": 125, "mean_from_the_stack_with_no_layer": -0.003}, "r2SCAN": {"vacuum_step_hafnia_less_silica_eV": -0.914, "slab_gap_eV": 2.83, "highest_filled_state_shares": {"Si": 0.0, "O": 0.95, "Hf": 0.05, "Pa": 0.0, "Ta": 0.0}, "lowest_empty_state_shares": {"Si": 0.0, "O": 0.11, "Hf": 0.01, "Pa": 0.88, "Ta": 0.01}, "threshold_shift_V": -0.248, "largest_force_left_eV_per_angstrom": 0.079, "dopants": {"Pa": {"effective_coordination_number": 5.63, "oxygen_bond_angstrom": 2.19, "share_of_its_oxygens_on_Si": 0.17, "share_of_its_oxygens_on_Hf": 0.83}, "Ta": {"effective_coordination_number": 5.54, "oxygen_bond_angstrom": 1.975, "share_of_its_oxygens_on_Si": 0.42, "share_of_its_oxygens_on_Hf": 0.67}}, "Si_O_Si_bridges": 43, "oxygens_on_one_Si": 10, "O_O_bonds": 0}, "structure_from_the_learned_potentials": {"cell_angstrom": [10.5, 10.5, 28.0], "elements": "Si Si O O Si O O Si O Si Si Si O O O O Si Si O O O O Si O O O O O Si O Si O O O O O Si O Si O Si O O O O O O O O O Si O Si Si Si Si O Si O O O O O Si Si O O O O O O Si O Hf O Hf O O O O O O O O O Hf O Hf Hf O O O O O O Hf Hf O Hf Hf O O O O O O Hf Hf O Hf Hf Hf O O Hf O Hf O O Hf O Hf O O Hf Hf O Hf O O O O O O Hf O O O O Hf O Hf O O O Pa O O O Ta O Ta O O O Pa O O", "tags": "01100001000110100010110101011010010101101011100000010111000111101101010122212111112121121221121211112112222111212221222222221211222111221122111111111111111111", "positions_angstrom": [[4.136, 7.156, 6.246], [7.271, 9.787, 11.77], [2.716, 2.675, 14.554], [8.192, 3.64, 8.565], [0.783, 10.255, 5.898], [3.46, 0.611, 8.931], [5.888, 6.121, 8.465], [3.865, 6.392, 11.537], [10.328, 5.417, 7.843], [1.398, 2.364, 6.392], [1.23, 7.497, 5.818], [5.469, 5.937, 14.242], [7.722, 8.658, 10.681], [1.045, 3.868, 5.968], [1.132, 1.785, 10.242], [9.166, 0.664, 8.764], [3.33, 0.616, 7.323], [4.938, 7.411, 8.862], [3.708, 5.192, 17.757], [4.761, 0.127, 6.784], [4.732, 1.846, 12.898], [7.03, 8.917, 13.098], [5.347, 4.935, 7.443], [3.212, 0.326, 11.377], [4.253, 4.158, 8.352], [10.008, 7.682, 11.538], [7.31, 9.97, 7.0], [0.928, 6.261, 10.021], [8.804, 7.472, 10.438], [4.71, 5.647, 6.127], [7.857, 4.342, 10.034], [0.608, 2.029, 7.773], [0.932, 1.259, 5.263], [1.077, 10.139, 9.386], [3.703, 7.352, 7.805], [3.788, 4.888, 10.887], [5.804, 9.42, 7.068], [4.547, 2.355, 10.402], [7.261, 8.378, 14.614], [8.168, 1.87, 6.618], [0.228, 1.045, 9.029], [9.794, 10.191, 6.495], [0.051, 6.263, 17.106], [5.947, 0.135, 11.295], [8.466, 0.417, 12.063], [0.265, 6.257, 5.374], [1.03, 7.616, 7.447], [5.348, 8.243, 6.0], [2.071, 10.156, 6.917], [5.714, 8.797, 8.572], [7.937, 3.423, 6.991], [7.854, 2.43, 14.045], [8.584, 0.428, 7.242], [2.284, 0.549, 10.076], [4.688, 3.902, 9.959], [0.815, 6.663, 11.642], [6.418, 3.913, 6.814], [10.377, 4.962, 6.281], [2.784, 7.264, 5.39], [4.485, 7.375, 10.395], [2.398, 6.995, 11.936], [6.263, 4.197, 10.236], [6.768, 4.973, 14.195], [0.256, 6.779, 8.612], [4.659, 1.128, 11.464], [8.264, 5.901, 10.377], [2.973, 2.084, 6.694], [9.463, 7.691, 8.974], [0.846, 8.879, 5.047], [8.601, 3.409, 11.186], [8.918, 4.305, 6.036], [3.94, 1.634, 14.288], [3.462, 0.309, 22.889], [10.081, 7.307, 21.425], [5.948, 2.058, 21.125], [9.272, 5.738, 18.613], [5.945, 5.557, 21.132], [4.838, 7.215, 19.284], [3.552, 0.079, 14.415], [9.728, 3.824, 19.31], [1.874, 4.737, 15.928], [8.215, 4.496, 17.448], [0.696, 9.056, 21.133], [7.335, 9.778, 15.473], [0.694, 5.558, 21.138], [10.324, 6.32, 14.873], [9.875, 0.121, 19.387], [2.168, 2.058, 22.517], [2.441, 9.332, 15.512], [8.71, 3.806, 22.894], [8.671, 2.063, 20.929], [7.474, 6.834, 18.566], [7.357, 0.641, 18.866], [3.424, 2.064, 20.933], [9.127, 9.123, 17.449], [10.081, 3.807, 21.422], [3.814, 8.889, 18.654], [1.03, 9.733, 16.85], [7.577, 3.835, 15.635], [8.033, 2.699, 18.868], [5.946, 9.056, 21.13], [9.884, 7.548, 19.384], [1.5, 7.429, 15.253], [3.422, 9.055, 20.936], [3.459, 3.807, 22.891], [8.668, 5.556, 20.937], [2.167, 5.556, 22.522], [2.194, 6.489, 17.043], [3.526, 8.02, 16.678], [7.852, 9.112, 18.953], [2.167, 9.056, 22.52], [0.526, 9.16, 18.73], [8.71, 0.31, 22.884], [8.708, 7.307, 22.895], [7.416, 9.056, 22.518], [9.664, 4.398, 15.163], [10.084, 0.308, 21.416], [6.269, 3.806, 22.943], [3.419, 5.556, 20.935], [7.418, 2.058, 22.514], [3.459, 7.306, 22.89], [4.834, 0.308, 21.419], [6.271, 0.309, 22.943], [1.019, 3.806, 22.949], [0.851, 3.052, 15.354], [7.416, 5.556, 22.52], [5.83, 4.498, 16.699], [3.026, 1.527, 18.717], [1.021, 0.308, 22.943], [1.018, 7.309, 22.953], [6.268, 7.308, 22.946], [0.649, 9.912, 14.4], [4.633, 0.294, 19.338], [10.19, 1.687, 16.217], [4.83, 3.807, 21.418], [8.67, 9.053, 20.935], [6.527, 3.88, 19.381], [4.216, 5.179, 14.957], [0.696, 2.059, 21.13], [4.831, 7.305, 21.419], [2.129, 10.33, 19.131], [5.885, 5.56, 18.457], [4.652, 2.494, 17.922], [7.456, 2.124, 16.873], [2.273, 2.613, 17.149], [9.664, 10.241, 15.665], [0.369, 5.838, 12.979], [8.787, 7.688, 14.781], [4.96, 2.22, 15.447], [3.851, 3.815, 16.364], [2.054, 7.688, 18.701], [8.93, 2.194, 12.619], [6.041, 9.17, 17.931], [6.06, 7.333, 14.946], [0.048, 2.345, 13.451], [5.816, 0.671, 17.183], [3.683, 0.011, 17.087], [4.883, 6.399, 12.784]]}, "structure_after_r2SCAN": {"cell_angstrom": [10.5, 10.5, 28.0], "elements": "Si Si O O Si O O Si O Si Si Si O O O O Si Si O O O O Si O O O O O Si O Si O O O O O Si O Si O Si O O O O O O O O O Si O Si Si Si Si O Si O O O O O Si Si O O O O O O Si O Hf O Hf O O O O O O O O O Hf O Hf Hf O O O O O O Hf Hf O Hf Hf O O O O O O Hf Hf O Hf Hf Hf O O Hf O Hf O O Hf O Hf O O Hf Hf O Hf O O O O O O Hf O O O O Hf O Hf O O O Pa O O O Ta O Ta O O O Pa O O", "tags": "01100001000110100010110101011010010101101011100000010111000111101101010122212111112121121221121211112112222111212221222222221211222111221122111111111111111111", "positions_angstrom": [[4.136, 7.156, 6.246], [7.141, 9.691, 11.69], [2.534, 2.58, 14.4], [8.192, 3.64, 8.565], [0.783, 10.255, 5.898], [3.46, 0.611, 8.931], [5.888, 6.121, 8.465], [3.778, 6.38, 11.493], [10.328, 5.417, 7.843], [1.398, 2.364, 6.392], [1.23, 7.497, 5.818], [5.306, 5.867, 14.173], [7.645, 8.576, 10.622], [1.045, 3.868, 5.968], [1.116, 1.76, 10.233], [9.166, 0.664, 8.764], [3.33, 0.616, 7.323], [4.938, 7.411, 8.862], [3.458, 5.074, 17.607], [4.761, 0.127, 6.784], [4.665, 1.752, 12.844], [6.768, 8.816, 12.982], [5.347, 4.935, 7.443], [3.17, 0.264, 11.343], [4.253, 4.158, 8.352], [9.969, 7.684, 11.505], [7.31, 9.97, 7.0], [0.908, 6.247, 10.009], [8.773, 7.437, 10.406], [4.71, 5.647, 6.127], [7.824, 4.321, 10.026], [0.608, 2.029, 7.773], [0.932, 1.259, 5.263], [1.062, 10.119, 9.346], [3.703, 7.352, 7.805], [3.724, 4.875, 10.852], [5.804, 9.42, 7.068], [4.511, 2.347, 10.38], [7.031, 8.315, 14.509], [8.168, 1.87, 6.618], [0.226, 1.036, 9.013], [9.794, 10.191, 6.495], [-0.194, 6.12, 16.956], [5.879, 0.089, 11.163], [8.352, 0.273, 12.025], [0.265, 6.257, 5.374], [1.03, 7.616, 7.447], [5.348, 8.243, 6.0], [2.071, 10.156, 6.917], [5.714, 8.797, 8.572], [7.937, 3.423, 6.991], [7.681, 2.306, 13.918], [8.584, 0.428, 7.242], [2.256, 0.525, 10.05], [4.656, 3.895, 9.954], [0.746, 6.627, 11.623], [6.418, 3.913, 6.814], [10.377, 4.962, 6.281], [2.784, 7.264, 5.39], [4.413, 7.375, 10.369], [2.321, 6.966, 11.941], [6.228, 4.199, 10.224], [6.602, 4.909, 14.09], [0.256, 6.779, 8.612], [4.608, 1.081, 11.392], [8.26, 5.864, 10.371], [2.973, 2.084, 6.694], [9.445, 7.672, 8.952], [0.846, 8.879, 5.047], [8.534, 3.339, 11.138], [8.918, 4.305, 6.036], [3.757, 1.533, 14.158], [3.104, 0.189, 22.706], [9.724, 7.186, 21.242], [5.59, 1.937, 20.942], [8.993, 5.609, 18.45], [5.588, 5.436, 20.95], [4.531, 7.113, 19.111], [3.37, -0.02, 14.276], [9.446, 3.693, 19.141], [1.669, 4.642, 15.748], [8.003, 4.386, 17.257], [0.339, 8.935, 20.95], [7.09, 9.729, 15.336], [0.336, 5.437, 20.956], [10.082, 6.224, 14.754], [9.5, -0.039, 19.2], [1.811, 1.938, 22.334], [2.216, 9.241, 15.362], [8.352, 3.686, 22.711], [8.313, 1.942, 20.747], [7.186, 6.715, 18.37], [7.022, 0.518, 18.688], [3.066, 1.944, 20.75], [8.868, 9.031, 17.227], [9.724, 3.687, 21.239], [3.523, 8.781, 18.492], [0.765, 9.646, 16.664], [7.36, 3.701, 15.492], [7.754, 2.57, 18.694], [5.589, 8.936, 20.947], [9.533, 7.464, 19.188], [1.247, 7.325, 15.127], [3.064, 8.935, 20.754], [3.102, 3.686, 22.709], [8.31, 5.436, 20.754], [1.81, 5.435, 22.339], [1.949, 6.376, 16.889], [3.276, 7.904, 16.531], [7.597, 8.965, 18.758], [1.81, 8.935, 22.338], [0.236, 9.054, 18.545], [8.352, 0.189, 22.701], [8.351, 7.186, 22.712], [7.059, 8.935, 22.335], [9.462, 4.284, 15.003], [9.727, 0.187, 21.234], [5.911, 3.685, 22.76], [3.061, 5.436, 20.752], [7.061, 1.938, 22.331], [3.101, 7.186, 22.707], [4.477, 0.187, 21.236], [5.914, 0.188, 22.76], [0.661, 3.685, 22.766], [0.642, 2.95, 15.228], [7.059, 5.435, 22.337], [5.596, 4.383, 16.562], [2.727, 1.426, 18.524], [0.664, 0.188, 22.76], [0.661, 7.189, 22.77], [5.911, 7.187, 22.763], [0.469, 9.794, 14.222], [4.323, 0.178, 19.149], [9.944, 1.571, 16.049], [4.473, 3.686, 21.235], [8.313, 8.933, 20.752], [6.282, 3.775, 19.202], [4.021, 5.096, 14.816], [0.339, 1.938, 20.947], [4.474, 7.184, 21.236], [1.794, 10.255, 18.966], [5.588, 5.455, 18.312], [4.366, 2.383, 17.771], [7.173, 2.015, 16.724], [1.987, 2.519, 16.959], [9.456, 10.131, 15.474], [0.229, 5.751, 12.887], [8.578, 7.663, 14.639], [4.747, 2.117, 15.339], [3.629, 3.71, 16.194], [1.748, 7.594, 18.521], [8.796, 2.068, 12.526], [5.768, 9.05, 17.743], [5.874, 7.251, 14.913], [-0.092, 2.178, 13.353], [5.549, 0.542, 17.047], [3.384, -0.086, 16.92], [4.798, 6.395, 12.725]]}, "run_times": ["melt and quench of 2 cells with the learned potential PET-MAD, 64 runs (158 atoms): 1,996 to 6,061 s each on 4 vCPUs (AMD EPYC, Intel Xeon).", "r²SCAN relaxation, 128 runs (158 atoms): 222 to 3,724 s each on 16 vCPUs (AMD EPYC, Intel Xeon).", "HSE06 single point, 4 runs (158 atoms): 370 to 707 s each on 16 vCPUs (AMD EPYC, Intel Xeon)."]}